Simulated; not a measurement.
{"subject": "a clean grain boundary", "material": "SnO2 (rutile)", "boundary": "(401)[010] symmetric tilt boundary", "method": "Plane-wave PAW DFT in our DFT code, at 0 K, without vibrations or spin–orbit coupling. The cell is a periodic bicrystal of 168 atoms, with two equivalent boundaries about 16 Å apart. r²SCAN relaxed its atoms (to 0.01 eV/Å, from a shaken start in place of the program's test for saddles) and its third vector, with the other two held at r²SCAN's bulk lattice. The boundary's energy is the bicrystal's excess over the perfect crystal, on the same k-points in the plane. The work of separation is the energy to part one boundary into two faces in the same repeat, so it has no plastic work and no larger reconstruction. The faces are as the cut leaves them, and may keep part of the boundary. They may also be rough, or rebuild within that repeat as they relax. r²SCAN relaxed the faces on a coarser mesh, and their energy is on the bicrystal's. The values in HSE06 and PBEsol are single points on r²SCAN's structures, scaled evenly to each method's own bulk volume. The bicrystal's mesh has 8 k-points (4 in HSE06), a Gaussian smearing of 0.01 eV is extrapolated to none, and the smooth cutoff's middle is 540 eV in r²SCAN, 510 eV in HSE06 and 510 eV in PBEsol. The search for lower electronic states was on for these energies.", "search": "Potentials only proposed the structures. 5,505 trials, many with annealing, varied the grains' slide and the boundary's number of atoms, in one coincidence cell alone, at the crystal's own composition. Most ran on the learned potential NEP89, and the learned potential PET-MAD ranked the best. The first two searches, which were independent, did not end on the same energy. r²SCAN relaxed 4 candidates, and this is the lowest that ended soundly, or the simplest within 0.003 J/m² plus 0.7% of it. The cut is the weakest that the potential found in 723 trials, in the boundary's own repeat and a larger one. It tried flat and wavy cuts, and others from annealing which side each atom goes to, on a fitted count of broken bonds.", "lab_check": "Too few measurements could be compared to pass or fail our energies of oxides' boundaries. The mean error of r²SCAN was 0.83 J/m² for 2 loosely measured polycrystals, MgO and Al₂O₃ (45% of their size). Two or three ordered boundaries stood for each.", "our_tests": "These are of samples from all our crystals. Of 62 boundaries searched again, about three times as long and from other seeds, 4 fell by 3 to 5% in energy and no other by over 1%. In 30, grains 1.7 times as thick changed the energy by 1.3% on average (at most 6.5%), and the excess volume by 0.03 Å (10% of its mean). Relaxing 13 again, with no symmetry and the program's own tolerances and test for saddles, left 12 within 0.5%, while one grain of the other transformed. On six, VASP's r²SCAN was within 3% of our DFT code's in the work of separation, and in the energy within 4%, or 0.003 J/m² for a twin of 0.02.", "doubts": ["Its work of separation is an upper bound, as a larger repeat or a further search may find a weaker cut.", "Some of these results are doubtful; see the notes after them."], "geometry": {"relation": "The upper grain is the lower one turned by 180° about the boundary's normal.", "disorientation_deg": 41, "lower_grain's_directions": {"x": "[010]", "y": "[-104]"}, "r²SCAN_lattice_constants_A": [4.76, 4.76, 3.201], "in_series": ["symmetric tilt about [010], at 139° (the tilt angle, which is 0° on (001))", "twins by 180° about the boundary's normal"]}, "boundary_energy_J_m2": {"r²SCAN": 1.421, "HSE06": 1.422, "PBEsol": 1.256}, "work_of_separation_J_m2": {"r²SCAN": 1.95, "HSE06": 1.64, "PBEsol": 1.72}, "agreement": "The methods agree on the sign of the boundary's energy, and span 12% of r²SCAN's value. The methods agree on the sign of the work of separation, and span 16% of r²SCAN's value.", "r²SCAN_plain_faces": {"about": "r²SCAN relaxed the perfect crystal's slab, 14 Å thick or more and in its smallest repeat, at the flat cut on this plane that the potential found weakest. Where the grains' planes differ, it's the mean of their two slabs. Those faces may be polar, and then lie far above the reconstructed ones that a real crystal would have. The work to those faces is the work of that cleaving less the boundary's energy.", "work_of_cleaving_the_perfect_crystal_J_m2": 3.37, "work_of_separation_to_those_faces_J_m2": 1.95}, "r²SCAN_form": {"about": "A bond joins unlike atoms within 2.58 Å, so any between like atoms go uncounted. An atom is disturbed if its nearest shells, of twelve or more atoms, lie, as a root mean square, over a tenth of the shortest bond from their places in either grain. A hole's radius is the distance from its middle to the nearest nucleus. Counts are for one boundary.", "excess_volume_A3_per_A2": 0.21, "repeat_in_coincidence_cells": 1, "repeat's_area_A2": 65.0, "the_boundary's_plane_is": "no mirror or glide plane", "disturbed_atoms_per_nm2": 53.8, "net_bonds_missing_per_nm2": 1.5, "bonds_cut_in_separation_per_nm2": 18.5, "shortest_distances_A": {"bicrystal": {"O–O": 2.52, "O–Sn": 1.93, "Sn–Sn": 3.06}, "bulk": {"O–O": 2.61, "O–Sn": 2.06, "Sn–Sn": 3.2}}, "roomiest_hole's_radius_A": {"bicrystal": 2.28, "bulk": 1.9}}, "r²SCAN_sites": {"about": "The 12 most disturbed of the boundary's unlike sites, and then the bulk's.", "columns": ["element", "height_over_the_boundary_A", "in_each_repeat", "bonds", "shortest_bond_A", "mean_bond_A", "voronoi_volume_A3", "bader_charge_e"], "rows": [["Sn", 0.18, 1, 5, 1.93, 2.01, 10.4, 2.54], ["O", -1.34, 1, 2, 1.93, 1.95, 13.9, -1.24], ["Sn", 0.4, 1, 6, 2.11, 2.17, 10.9, 2.51], ["O", 1.17, 1, 3, 2.04, 2.14, 15.3, -1.28], ["O", -1.32, 1, 3, 2.1, 2.14, 15.4, -1.25], ["O", 0.37, 1, 3, 2.1, 2.15, 15.0, -1.29], ["O", 0.35, 1, 3, 2.06, 2.1, 14.4, -1.3], ["O", -1.25, 1, 3, 2.05, 2.12, 15.3, -1.27], ["O", 0.29, 1, 3, 2.0, 2.05, 13.6, -1.31], ["Sn", 0.34, 1, 6, 2.06, 2.09, 9.4, 2.6], ["O", 0.3, 1, 3, 2.04, 2.07, 13.8, -1.28], ["O", 2.01, 1, 3, 2.06, 2.1, 14.7, -1.28], ["Sn", "bulk", null, 6, 2.06, 2.06, 9.0, 2.63], ["O", "bulk", null, 3, 2.06, 2.06, 13.6, -1.31]]}, "band_edges_eV": {"about": "The bicrystal's levels are of its sampled k-points alone, which can miss their extremes by tenths of an eV, and a level within about 0.05 eV of an edge can't be told from it. The grains' edges are the perfect crystal's, aligned by the potentials at the atoms in their middles, and where the grains differ, the edge nearer to midgap is taken, and their offset alone narrows the cell's gap. A level beyond its edge, or a gap wider than the crystal's, comes from that sampling or the thin grains, and means only that no level was found in the gap there.", "r²SCAN": {"gap": 1.06, "the_perfect_crystal's_gap": 1.78, "highest_filled_level_over_the_valence_edge": 0.45, "lowest_empty_level_over_the_conduction_edge": 0.0, "upper_grain's_edges_over_the_lower's": -0.26}, "HSE06": {"gap": 2.15, "the_perfect_crystal's_gap": 2.93, "highest_filled_level_over_the_valence_edge": 0.47, "lowest_empty_level_over_the_conduction_edge": -0.02, "upper_grain's_edges_over_the_lower's": -0.29}, "PBEsol": {"gap": 0.38, "the_perfect_crystal's_gap": 0.92, "highest_filled_level_over_the_valence_edge": 0.36, "lowest_empty_level_over_the_conduction_edge": 0.03, "upper_grain's_edges_over_the_lower's": -0.22}}, "r²SCAN_other_forms": [{"repeat_in_coincidence_cells": 1, "boundary_energy_J_m2": 1.438, "excess_volume_A3_per_A2": 0.2}, {"repeat_in_coincidence_cells": 1, "boundary_energy_J_m2": 1.522, "excess_volume_A3_per_A2": 0.14}], "r²SCAN_structure": {"about": "The relaxed bicrystal, in Cartesian Å. One boundary lies at z = 15.82, and the other at about 0.", "cell": [[4.76, 0.0, 0.0], [0.0, 13.659, 0.0], [-0.073, 5.661, 31.648]], "atoms": ["O 3.34 2.77 0.49", "O 3.70 11.16 0.64", "O 1.38 12.83 0.71", "Sn 4.73 9.34 0.74", "O 1.20 7.69 0.76", "Sn 2.34 0.97 0.76", "O 3.05 5.90 0.82", "O 0.67 4.49 0.84", "Sn 2.36 4.02 1.73", "O 3.84 0.43 1.98", "Sn 4.75 12.26 2.09", "O 1.46 2.14 2.11", "O 3.41 8.78 2.22", "O 0.96 10.45 2.23", "Sn 2.39 7.03 2.46", "O 3.81 3.49 3.08", "O 1.61 5.27 3.15", "Sn 4.75 1.64 3.38", "O 3.32 11.77 3.45", "O 0.94 13.44 3.54", "Sn 2.39 9.97 3.65", "O 3.90 6.51 3.87", "O 1.45 8.17 3.90", "Sn 0.01 4.70 4.38", "O 3.30 1.13 4.68", "O 0.92 2.87 4.75", "Sn 2.37 12.95 4.90", "O 3.83 9.46 5.04", "O 1.44 11.12 5.11", "Sn 0.00 7.66 5.34", "O 3.31 4.18 5.76", "O 0.89 5.87 5.81", "Sn 2.38 2.35 6.07", "O 3.83 12.46 6.24", "O 1.44 14.17 6.32", "Sn 0.00 10.63 6.49", "O 3.28 7.15 6.74", "O 0.93 8.82 6.77", "Sn 2.38 5.35 7.16", "O 3.82 1.83 7.43", "O 1.46 3.53 7.49", "Sn 0.00 13.66 7.66", "O 3.30 10.13 7.84", "O 0.94 11.82 7.90", "Sn 2.38 8.31 8.17", "O 3.83 4.84 8.56", "O 1.48 6.51 8.59", "Sn 0.00 3.02 8.84", "O 3.32 13.15 9.01", "O 0.93 14.86 9.09", "Sn 2.38 11.31 9.26", "O 3.87 7.79 9.52", "O 1.45 9.48 9.57", "Sn 0.00 5.99 9.99", "O 3.32 2.54 10.22", "O 0.93 4.19 10.29", "Sn 2.39 14.37 10.43", "O 3.84 10.79 10.58", "O 1.46 12.53 10.65", "Sn -0.01 8.96 10.95", "O 3.31 5.49 11.43", "O 0.86 7.15 11.46", "Sn 2.37 3.69 11.68", "O 3.82 13.87 11.78", "O 1.44 15.55 11.87", "Sn 0.01 12.02 11.95", "O 3.15 8.39 12.18", "O 0.95 10.17 12.25", "Sn 2.37 6.63 12.87", "O 3.80 3.21 13.10", "O 1.35 4.87 13.11", "O 3.30 11.52 13.21", "Sn 0.01 15.06 13.24", "O 0.92 13.23 13.35", "Sn 2.40 9.64 13.60", "O 4.09 9.17 14.49", "O 1.71 7.76 14.51", "Sn 2.42 12.69 14.57", "O 3.56 5.97 14.57", "Sn 0.02 4.32 14.59", "O 3.37 14.49 14.61", "O 1.06 16.16 14.69", "O 1.42 10.89 14.84", "Sn 4.64 10.22 16.01", "O 3.61 11.94 16.11", "O 1.43 13.59 16.12", "Sn 2.35 15.50 16.16", "O 3.60 3.48 16.17", "O 1.05 5.19 16.20", "Sn 2.54 6.85 16.22", "O 3.51 8.81 17.00", "O 1.21 10.72 17.42", "Sn 2.36 12.55 17.62", "O 1.04 16.08 17.64", "O 3.34 14.37 17.67", "Sn 0.00 4.24 17.76", "O 3.51 5.88 17.83", "O 1.47 7.56 17.94", "Sn 2.31 9.43 18.52", "O 3.32 11.24 18.85", "O 0.91 13.07 18.89", "Sn -0.03 14.91 19.03", "O 3.77 16.73 19.22", "O 1.30 4.72 19.27", "Sn 2.33 6.47 19.50", "O 3.27 8.26 19.90", "O 0.91 9.97 19.93", "Sn -0.03 11.83 20.22", "O 1.39 15.37 20.43", "O 3.75 13.66 20.43", "Sn 2.34 17.17 20.64", "O 3.29 5.32 20.91", "O 0.90 7.01 20.91", "Sn -0.05 8.81 21.28", "O 1.41 12.35 21.56", "O 3.78 10.63 21.59", "Sn 2.35 14.18 21.84", "O 0.92 4.01 22.07", "O 3.30 16.00 22.08", "Sn -0.03 5.81 22.32", "O 1.40 9.34 22.65", "O 3.79 7.62 22.67", "Sn 2.34 11.17 22.95", "O 0.91 14.67 23.23", "O 3.29 12.99 23.25", "Sn -0.04 16.49 23.49", "O 1.40 6.33 23.72", "O 3.78 4.65 23.75", "Sn 2.34 8.15 24.02", "O 0.89 11.70 24.31", "O 3.28 9.98 24.33", "Sn -0.05 13.51 24.65", "O 1.39 16.98 24.90", "O 3.76 15.31 24.91", "Sn 2.34 5.14 25.14", "O 0.90 8.69 25.38", "O 3.28 6.97 25.42", "Sn -0.02 10.51 25.69", "O 3.79 12.31 26.07", "O 1.39 14.00 26.07", "Sn 2.35 15.81 26.34", "O 0.93 5.66 26.54", "O 3.30 17.60 26.54", "Sn -0.04 7.49 26.76", "O 3.77 9.35 27.04", "O 1.42 11.06 27.08", "Sn 2.35 12.85 27.48", "O 3.38 14.60 27.71", "O 0.92 16.25 27.76", "Sn -0.05 18.07 27.95", "O 3.77 6.25 28.09", "O 1.37 8.08 28.13", "Sn 2.37 9.89 28.45", "O 3.21 11.76 29.04", "O 1.18 13.44 29.14", "Sn 4.69 15.08 29.22", "O 1.35 18.61 29.30", "O 3.65 16.90 29.34", "Sn 2.32 6.77 29.36", "O 3.48 8.60 29.55", "O 1.17 10.51 29.98", "Sn 2.15 12.47 30.76", "O 3.63 14.13 30.78", "O 1.08 15.84 30.81", "Sn 2.33 17.48 30.82", "O 3.26 5.73 30.85", "O 1.08 7.38 30.87", "Sn 0.05 9.10 30.97"]}, "notes_on_the_results": {"doubts": ["Few or none of the search's random starts led straight to this form, so a lower one may well exist."]}, "run_times": ["search for the boundary's low forms, on the learned potential NEP89 (in LAMMPS) and the learned potential PET-MAD, 4 runs: 1,676 to 2,210 s each on 16 vCPUs (AMD EPYC, Intel Xeon).", "r²SCAN relaxation of the bulk, in our DFT code (6 atoms): 7 s on 16 vCPUs (AMD EPYC).", "r²SCAN relaxation of one form of the boundary, with single points of it and of the perfect crystal, in our DFT code, 4 runs (168 atoms): 151 to 570 s each on 16 vCPUs (AMD EPYC, Intel Xeon).", "r²SCAN single points of the bicrystal and the perfect crystal, in our DFT code (168 atoms): 172 s on 32 vCPUs (AMD EPYC).", "search for the weakest cut, on the learned potential PET-MAD, 2 runs (168 to 336 atoms): 257 to 442 s each on 16 vCPUs (AMD EPYC).", "r²SCAN relaxation and single point of the cleaved cell, in our DFT code, 2 runs (168 atoms): 309 to 620 s each on 32 vCPUs (AMD EPYC, Intel Xeon).", "search for the weakest cut, by annealing on broken bonds and then on the learned potential PET-MAD, 2 runs (168 to 336 atoms): 1,049 to 1,154 s each on 16 vCPUs (AMD EPYC).", "r²SCAN relaxation and single point of the cleaved cell, in our DFT code, 2 runs (78 to 168 atoms): 12 to 24 s each on one H100.", "HSE06 relaxation of the bulk, in our DFT code (6 atoms): 44 s on 16 vCPUs (AMD EPYC).", "HSE06 single points of the bicrystal and the perfect crystal, in our DFT code (168 atoms): 74 s on one H100.", "HSE06 single point of the cleaved cell, in our DFT code (168 atoms): 66 s on one H100.", "PBEsol relaxation of the bulk, in our DFT code (6 atoms): 8 s on 16 vCPUs (AMD EPYC).", "PBEsol single points of the bicrystal and the perfect crystal, in our DFT code (168 atoms): 28 s on one H100.", "PBEsol single point of the cleaved cell, in our DFT code (168 atoms): 23 s on one H100.", "r²SCAN single points of the bicrystal and the perfect crystal, in our DFT code, 2 runs (168 atoms): 15 to 17 s each on one H100.", "search for the perfect crystal's weakest flat cut, on the learned potential PET-MAD (78 atoms): 95 s on 8 vCPUs (AMD EPYC)."]}